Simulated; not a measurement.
{"material": "amorphous Ni₆₅Ta₃₀B₅", "nominal_atomic_percent": {"B": 5.0, "Ni": 65.0, "Ta": 30.0}, "how_its_cells_were_made": "The learned potential PET-MAD-S 1.6 cooled 6 melts of about 100 atoms (starting temperature 4300 to 4400 K) at 120 K/ps, with its pressure corrected to DFT's, to 45% of their starting temperature, and then to 300 K in a few ps. VASP, in r²SCAN at one k-point, without spin, then relaxed each glass's atoms and volume at 0 K. So fast a quench leaves more disorder than a real glass has, and the composition may really crystallise or unmix.", "cell": "Number 4 of 6. One cell's values scatter about the glass's.", "atoms_in_the_cell": {"B": 5, "Ni": 67, "Ta": 31}, "structure": {"method": "A learned potential's quench, relaxed in r²SCAN by VASP.", "cubic_cell_side_angstrom": 10.892, "positions_angstrom": {"B": [[1.08, 0.52, 1.6], [3.06, 6.72, 2.33], [7.3, 3.26, 4.3], [5.14, 2.44, 1.66], [2.85, 1.78, 6.55]], "Ni": [[5.14, 4.48, 1.55], [9.16, 3.52, 2.62], [10.81, 6.82, 9.75], [1.0, 6.07, 2.47], [1.58, 9.59, 1.22], [8.16, 10.12, 0.16], [4.05, 0.84, 5.33], [1.88, 3.23, 9.78], [4.13, 2.09, 10.82], [5.48, 9.2, 7.91], [8.26, 4.73, 0.61], [2.35, 4.76, 0.94], [7.07, 7.39, 8.49], [8.1, 10.05, 4.47], [4.46, 6.66, 0.71], [10.78, 4.13, 8.52], [8.34, 0.2, 2.33], [7.55, 9.69, 8.83], [6.91, 6.82, 1.47], [0.32, 3.79, 6.01], [4.82, 5.06, 7.75], [3.28, 2.78, 2.19], [3.72, 8.61, 6.38], [7.18, 4.83, 2.99], [10.48, 6.46, 4.54], [10.52, 1.49, 2.56], [6.37, 9.24, 2.53], [7.11, 1.16, 9.44], [4.87, 0.55, 3.04], [3.31, 7.17, 4.49], [10.64, 2.24, 10.02], [7.46, 8.85, 6.49], [10.73, 7.93, 1.3], [4.58, 2.9, 6.49], [2.57, 3.09, 4.92], [3.26, 0.38, 1.25], [10.34, 0.06, 0.62], [3.35, 9.23, 10.36], [0.13, 9.19, 10.09], [8.46, 6.58, 6.54], [8.91, 5.71, 8.99], [1.6, 8.16, 3.17], [7.82, 0.33, 6.87], [0.75, 10.1, 8.02], [3.54, 1.95, 8.53], [1.86, 5.61, 9.26], [6.44, 1.14, 4.82], [6.44, 3.02, 0.16], [9.47, 2.35, 6.94], [1.67, 5.52, 5.05], [5.76, 3.07, 8.79], [4.92, 0.08, 9.63], [1.65, 8.0, 8.48], [1.73, 0.0, 5.88], [5.5, 0.8, 7.39], [2.8, 6.52, 6.95], [0.36, 1.71, 4.97], [8.64, 8.68, 2.19], [6.96, 2.28, 2.53], [6.52, 4.93, 5.29], [4.09, 5.08, 5.42], [1.22, 2.48, 1.07], [3.15, 4.93, 3.19], [9.67, 8.39, 5.48], [8.39, 3.31, 9.21], [3.09, 9.67, 4.35], [7.19, 4.96, 7.63]], "Ta": [[3.26, 10.47, 7.79], [4.08, 7.3, 8.88], [9.48, 0.37, 9.03], [10.65, 9.88, 3.19], [7.07, 2.75, 6.66], [2.48, 4.1, 7.3], [6.5, 5.58, 10.05], [10.09, 10.67, 6.2], [4.99, 3.19, 3.99], [0.88, 1.78, 7.7], [9.38, 6.05, 2.4], [6.12, 0.43, 0.89], [1.99, 7.26, 0.27], [8.74, 2.11, 0.6], [5.57, 9.63, 4.93], [10.79, 4.64, 0.2], [8.86, 1.64, 4.4], [8.7, 7.62, 10.73], [0.64, 3.79, 3.33], [1.25, 8.42, 5.75], [7.69, 7.43, 4.23], [9.58, 8.41, 8.03], [3.99, 4.43, 10.05], [0.18, 6.13, 7.18], [5.94, 8.63, 10.6], [9.03, 4.51, 5.22], [3.93, 8.97, 2.12], [5.65, 6.98, 6.34], [1.77, 0.56, 10.18], [5.25, 6.42, 3.32], [2.25, 0.96, 3.49]]}}, "density": {"method": "The volume that VASP's r²SCAN gave after the learned potential's quench.", "known_error": "Against 31 measured amorphous metals it was 3% high on average, and its root-mean-square error in a change was 9%.", "g_per_cm3": 12.3}, "resistivity": {"method": "Calculated by the Kubo–Greenwood formula, in r²SCAN without spin, by our plane-wave PAW DFT code, at 500 eV on a shifted 3×3×3 mesh. The formula's delta function is broadened to a half-width of 0.1 eV at 1/e of its height. The conductivity is averaged over the axes. The structure is VASP's relaxed one, with no thermal motion, so the temperature enters only by the Fermi function. Spin–orbit coupling, localisation beyond the cell, and a real sample's impurities, voids and surfaces are left out.", "known_error": "It narrowly missed our bar on 93 measured amorphous metals with under 40% of Mn, Fe and Co. It was about 10% low on average, and the root-mean-square error of the logarithm was 26% (32% among films), against 53% for one constant. By a split made afterwards, the 71 that are based on transition metals give 21% against 28%, with 83% of clearly different pairs in the right order, where our bar is 85%. All ten that measure over 300 µΩ cm came out at 0.4 to 0.7 of that. Only one of the 93 held nitrogen, and none was a boride or phosphide of an early transition metal.", "at_300_k_microohm_cm": 161.0, "at_other_broadenings_microohm_cm": {"0.05 eV": 159.0, "0.2 eV": 160.0, "0.4 eV": 153.0}, "notes_on_the_results": {"cautions": ["Among the checked alloys that were calculated at 100 to 200 µΩ cm, one constant did as well as this method (22%), so a small difference from another such alloy may not be real."]}}, "density_of_states": {"method": "Our sums over the same levels, in r²SCAN without spin, by our plane-wave PAW DFT code, each broadened by exp(−x²/s²) with s = 0.15 eV, and counting both spins.", "known_error": "It wasn't checked against measurements. A measured Sommerfeld coefficient is larger than the bare one, by the electrons' coupling to vibrations and spins.", "at_the_fermi_level_per_ev_and_atom": 0.74}, "run_times": ["r²SCAN ground state and Kubo–Greenwood sums in our DFT code (103 atoms): 313 s on 16 vCPUs (AMD EPYC)."]}